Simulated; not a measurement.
{"formula": "KIO4", "space_group": "I4_1/a", "property": "point defect", "of": {"defect": "F on O's site"}, "method": {"name": "DD-RSH-CAM supercell at one k-point, with the atoms held where r²SCAN left them after a search in PBEsol, and corrected for its size", "program": "VASP 6.6.1, with our DFT code for the band gap and the permittivities, and pydefect 0.10.1 for the correction", "known_error": "Seventeen donors' levels were 0.19 eV from measured ones on average, but the six deeper than 0.1 eV were 0.4 off and the worst 1.7."}, "notes": ["Charges from +1 to −1 were calculated, in a supercell of 60 atoms whose images lie 11.0 Å apart. There, at one mean-value k-point, away from Γ, VASP relaxed eleven defect structures with PBEsol, and then, with r²SCAN, the best at each charge that the defect held. A relaxation stops, often at its first step in the second functional, once it is predicted to gain under 4 meV more in the first or 8 meV in the second, and that gain is counted. One that runs out of steps may have up to 50 meV left. The size correction (after Kumagai and Oba) uses a static permittivity of 5.4 to 5.9 by axis.", "VASP then ran DD-RSH-CAM on three of the defect's structures and on the perfect cell, with the atoms held. Those are the states that were stable in r²SCAN or might become so, and the hybrid hasn't tested any other charge. The valence-band top is the perfect cell's highest level, moved by r²SCAN's step from its k-point to the true top, and the gap of 7.5 eV is DD-RSH-CAM's by our DFT code. These values leave out spin–orbit coupling, which hardly changes the ground state's gap. DD-RSH-CAM's share of exact exchange falls from 100% at short range to 38% at long range, which is the inverse of the crystal's electronic permittivity, and is half way between at 0.4 Å.", "Only the nearest neighbours are listed, so longer bonds may be left out.", "In our tests on nine oxides of Zn, Cd or main-group metals, DD-RSH-CAM's gap was always wider than the measured one, by 0.7 eV on average. So this gap may be too wide, and levels may lie nearer one edge or both than is given.", "The remaining notes are on the crystal's structure and ground state.", "The gap in r²SCAN is typically 20 to 30% too narrow, by our tests."], "caution": "Some of these results are doubtful; see the notes after them.", "structure": {"origin_choice": 2, "cell": {"a": 5.746, "c": 12.481}, "sites": [["K", "4a", 0, 0.25, 0.125], ["I", "4b", 0, 0.25, 0.625], ["O", "16f", 0.1334, 0.0314, 0.7046]], "relaxed_in": "r²SCAN", "starting_structure": "a calculated one from the Materials Project"}, "values": {"host_band_gap_eV": 7.5, "stable_charges": [1, -1], "further_charges_may_be_stable": true, "transition_levels": [{"charges": "+1/-1", "above_valence_band_eV": 4.46, "below_conduction_band_eV": 3.04}]}, "ground_state": {"method": "r²SCAN", "program": "our DFT code", "energy_above_hull_meV_per_atom": 78, "magnetic_order": "none"}, "notes_on_the_results": {"notes": ["As the Fermi level rises through the gap, the defect's charge goes from +1 to −1. (+1/−1) lies 4.46 eV above the valence-band top and 3.04 eV below the conduction-band bottom. It takes more than one electron at once, but there the charge 0 lies 0.04 eV higher, so near that a negative U isn't shown.", "Counting from the valence-band top, the study from r²SCAN's energies, in HSE06's gap of 4.4 eV, has (+1/0) at 2.38 eV; (0/−1) at 2.66 eV. That puts (+1/0) 2.06 eV and (0/−1) 1.78 eV below HSE06's conduction-band bottom.", "At a charge of +1, it has 1 I at 1.90 Å, where O had 1 I at 1.78 Å, and lies 0.5 Å off the site. At a charge of −1, it has 1 I at 2.16 Å, 3 O at 2.51 to 2.59 Å and 2 K at 2.58 to 2.67 Å, where O had 1 I at 1.78 Å and 2 K at 2.78 to 2.84 Å (of which 1 I is now 2.83 Å away), and lies 1.1 Å off the site.", "At a charge of −1, DD-RSH-CAM leaves a force of 2.5 eV/Å, net of any in the perfect cell, on an atom, so that state might gain up to some tenths of an eV by relaxing."]}, "run_times": {"this_property": ["Our DFT code, r²SCAN DFPT permittivity and Born charges with their ground state (12 atoms, 4×4×4 k-mesh, further k-points of its own for the field's response): 9 s on 16 vCPUs (AMD EPYC).", "Our DFT code, RPA@r²SCAN dielectric matrix at one q-point with its ground state (12 atoms, 4 k-points, 860 empty bands, 150 eV screening cutoff): 25 s on 16 vCPUs (Intel Xeon).", "Our DFT code, DD-RSH-CAM single point (12 atoms, 32 k-points): 18 s on 16 vCPUs (AMD EPYC).", "Our DFT code, DD-RSH-CAM's screened stand-in single point with band energies (12 atoms, 32 k-points, bands at 1 k-point): 42 s on 16 vCPUs (Intel Xeon).", "Our DFT code, r²SCAN single point (12 atoms, 4×4×4 k-mesh): 11 s on 4 vCPUs (Intel Xeon).", "Our DFT code, HSE06 single point with band energies (12 atoms, 32 k-points, bands at 1 k-point): 17 s on 16 vCPUs (AMD EPYC).", "Our DFT code, r²SCAN single point with band energies (12 atoms, 5×5×5 k-mesh, bands at 4 k-points): 13 s on 4 vCPUs (Intel Xeon).", "Our DFT code, r²SCAN DFPT Γ-point phonons, permittivity and Born charges with their ground state (12 atoms, 4×4×4 k-mesh, further k-points of its own for the field's response): 17 s on 16 vCPUs (AMD EPYC).", "pydefect, finite-size charge corrections, 12 runs: 2 to 3 s each on 4 vCPUs (AMD EPYC), summing to 26 s.", "Its runs, timed or not, include those on the perfect crystal, and the semilocal search for the defect's structures."]}}